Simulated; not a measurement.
{"formula": "Mg2AuZn3", "space_group": "Fmmm", "property": "orbital make-up of the electronic states", "method": {"name": "r²SCAN, with Löwdin's projections of the states", "program": "our DFT code", "known_error": "In our tests on 61 crystals, our DFT code and VASP agreed within 0.05 eV on a centre and 1 point on a share nine times in ten, but another choice of orbitals often changes a share by 10 to 60% of itself, and typically moves a centre by 0.1 eV, or by 0.3 for an early metal's d and 0.7 for a metal's p."}, "notes": ["Our DFT code projects the states on free atoms' orbitals, made orthogonal by Löwdin's method, and our own script averages over energy, so counts and shares are approximate.", "A shell's centre is the mean energy of the middle 80% of its filled states, over all its element's atoms, and its marks are the means around their 10% and 90% points. Its count includes its share of the bonds, so a formally empty shell has one too.", "In our tests against measurement (in arXiv:1505.05245 and arXiv:2007.11150), r²SCAN put the d states of Zn and Cd 1.6 to 3.2 eV too high.", "Energies are from the Fermi level, and states are counted down to −12 eV, or −17 for Zn 3d. A shell may have gaps between its marks, so its centre is a mean and needn't be a level. Weight in a distant band can pull a mark far out, and the centre too.", "Densities of states are of both spins, and are converged to about 5%, except beside narrow peaks and in dips. Those at the Fermi level are averaged over about 0.1 eV, so beside a steep edge they take in its tail.", "These states are calculated without spin–orbit coupling, which would split Au 5d."], "caution": "Some of these results are doubtful; see the notes after them.", "values": {"filled_shells": {"Au 5d": {"electrons_per_atom": 9.8, "centre_eV": -5.19, "lower_mark_eV": -6.5, "upper_mark_eV": -4.2}, "Zn 3d": {"electrons_per_atom": 10.0, "centre_eV": -7.73, "lower_mark_eV": -8.1, "upper_mark_eV": -7.2}}, "states_at_the_fermi_level_per_eV_per_atom": 0.24, "mean_states_per_eV_per_atom_in_ranges_from_the_fermi_level": {"−1.5 to 0 eV": 0.28, "−0.3 to 0 eV": 0.26, "0 to 0.3 eV": 0.24, "0 to 1.5 eV": 0.26}, "shares_at_the_fermi_level_percent": {"Au 5d": 3, "Zn 3d": 1, "the rest": 96}, "states_at_the_fermi_level_per_eV_per_atom_of_its_element": {"Au 5d": 0.039, "Zn 3d": 0.004}}, "structure": {"cell": {"a": 5.993, "b": 8.798, "c": 15.241}, "sites": [["Mg", "8f", 0.25, 0.25, 0.25], ["Mg", "8g", 0.2481, 0, 0], ["Au", "8i", 0, 0, 0.1662], ["Zn", "8i", 0, 0, 0.3357], ["Zn", "16m", 0, 0.2461, 0.4182]], "relaxed_in": "r²SCAN", "starting_structure": "a calculated one from the Alexandria database"}, "ground_state": {"method": "r²SCAN", "program": "our DFT code", "energy_above_hull_meV_per_atom": 39, "magnetic_order": "none"}, "notes_on_the_results": {"notes": ["Within 1.5 eV of the Fermi level the density of states, per eV and atom and averaged over about 0.1 eV, is highest (0.32) at −1.10 eV. Within 1.5 eV of the Fermi level it is lowest (0.24) at +0.10 eV.", "The rest of the states lies in shells that aren't named, such as most elements' outer s, or in no orbital, as between the atoms. At the Fermi level it is so large that the named shells are a poor description. Most metals' empty p shells aren't projected on, so their neighbours' counts and shares take in part of that weight.", "The remaining notes are on the crystal's structure and ground state.", "The crystal lies 39 meV per atom above another structure of this formula, one built by analogy with a form of Mg₂RhZn₃, in space group R-3m."]}, "run_times": {"this_property": ["Our DFT code, r²SCAN single point with density of states (12 atoms, 8×8×8 k-mesh, 14×14×14 k-mesh for the density of states): 23 s on 16 vCPUs (AMD EPYC)."]}}